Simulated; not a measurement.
{"formula": "Sr2FeAsO6", "space_group": "Fm-3m", "property": "band gap", "method": {"name": "HSE06, without phonons or spin–orbit coupling", "program": "dft", "known_error": "In our tests on 44 magnetic insulators of 3d metals, HSE06 missed the measured gap, mostly an edge of absorption, by 0.7 eV on average, and was usually too wide."}, "notes": ["Whether the gap is direct is judged in the zone of the magnetic cell, which is twice as large as the crystal's primitive cell and folds its bands.", "Excitations within a partly filled d shell can absorb light far below this gap.", "The remaining notes are on the crystal's structure and ground state.", "r²SCAN+U can choose the wrong magnetic order, or give one to a crystal that really has none."], "values": {"band_gap_eV": 3.28, "gap_type": "direct", "least_direct_gap_eV": 3.28, "sizes_of_the_largest_moments_within_atomic_spheres_μB": {"Fe": 4.02}}, "structure": {"cell": {"a": 7.697}, "sites": [["Sr", "8c", 0.25, 0.25, 0.25], ["Fe", "4a", 0, 0, 0], ["As", "4b", 0.5, 0.5, 0.5], ["O", "24e", 0.2608, 0, 0]], "relaxed_in": "r²SCAN+U (U = 2.5 eV on Fe)", "starting_structure": "a calculated one from the Alexandria database"}, "ground_state": {"method": "r²SCAN+U", "program": "dft", "energy_above_hull_meV_per_atom": 72, "band_gap_eV": 2.18, "magnetic_order": "antiferromagnetic"}, "notes_on_the_results": {"notes": ["The remaining notes are on the crystal's structure and ground state.", "The crystal's relaxation began in space group I4/m with 10 atoms in the primitive cell, and ended within 0.03 Å of the higher symmetry of space group Fm-3m."]}, "run_times": {"this_property": ["HSE06 single point (20 atoms, 32 k-points, spin-polarised): 28 s on 16 vCPUs (AMD EPYC)."]}}